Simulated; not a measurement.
{"formula": "MgInTiS4", "space_group": "Imma", "property": "band gap", "method": {"name": "HSE06, without phonons or spin–orbit coupling", "program": "dft", "known_error": "In our tests on 44 magnetic insulators of 3d metals, HSE06 missed the measured gap, mostly an edge of absorption, by 0.7 eV on average, and was usually too wide."}, "notes": ["HSE06's band edges were sought on its k-mesh, at points where the ground state's bands lie at or near their edges, and where its own levels pointed to a narrower gap. So a place that symmetry doesn't fix is usually taken from those bands, and is only rough.", "HSE06 can hold up moments and open a false gap in a compound that is really a metal, as many with one d electron or a mixed valence are.", "HSE06 with spin–orbit coupling isn't set up here for magnets.", "Spin–orbit coupling, which is left out, may change this gap.", "Coordinates of k are in the reciprocal axes of the conventional cell.", "The remaining notes are on the crystal's structure and ground state.", "r²SCAN can choose the wrong magnetic order, or give one to a crystal that really has none."], "caution": "The crystal's structure or ground state is in some doubt; see the notes after the results.", "structure": {"cell": {"a": 7.332, "b": 7.536, "c": 10.797}, "sites": [["Mg", "4e", 0, 0.25, 0.6259], ["In", "4a", 0, 0, 0], ["Ti", "4c", 0.25, 0.25, 0.25], ["S", "8h", 0, 0.0204, 0.2463], ["S", "8i", 0.2427, 0.25, 0.0171]], "relaxed_in": "r²SCAN", "starting_structure": "a calculated one from the Materials Project"}, "values": {"band_gap_eV": 1.64, "gap_type": "indirect", "valence_top_at": "near k = (0, 0.22, 1)", "conduction_bottom_at": "Γ", "least_direct_gap_eV": 1.82, "least_direct_gap_at": "Γ", "band_gap_with_spin_orbit_eV": null, "sizes_of_the_largest_moments_within_atomic_spheres_μB": {"Ti": 0.81}}, "ground_state": {"method": "r²SCAN", "program": "dft", "energy_above_hull_meV_per_atom": 55, "band_gap_eV": 0.23, "magnetic_order": "antiferromagnetic"}, "notes_on_the_results": {"notes": ["The remaining notes are on the crystal's structure and ground state.", "Calculated moments can open a gap as narrow as this crystal's in one that is really a metal, as r²SCAN's do in TaSe₂, though a real gap may also be wider."]}, "run_times": {"this_property": ["HSE06 single point with band energies, 2 runs (14 atoms, 3×3×3 k-mesh, spin-polarised): 37 s (bands at 4 k-points) and 43 s (bands at 8 k-points) on 16 vCPUs (AMD EPYC)."]}}